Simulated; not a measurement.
{"formula": "SrCo6As4", "space_group": "P-6m2", "property": "altermagnetism and spin splitting", "method": {"name": "r²SCAN", "program": "dft", "known_error": "Its classing of a given order agreed with a second analysis for all 137 antiferromagnets in our tests, so it is as sure as the calculated order and structure."}, "notes": ["The remaining notes are on the crystal's structure and ground state.", "r²SCAN puts the magnetic metals Cr, Fe and Co too low in energy beside many of their compounds, so one that has been made can seem unstable, most of all where that element is among its competing phases.", "r²SCAN can give a metal moments that are too large, or that the real one lacks, and can choose the wrong order."], "structure": {"cell": {"a": 6.846, "c": 3.767}, "sites": [["Sr", "1a", 0, 0, 0], ["Co", "3j", 0.5392, 0.4608, 0], ["Co", "3k", 0.2092, 0.7908, 0.5], ["As", "1c", "1/3", "2/3", 0], ["As", "3k", 0.8115, 0.1885, 0.5]], "relaxed_in": "r²SCAN", "starting_structure": "a calculated one from the Open Quantum Materials Database"}, "values": {"is_altermagnet": false, "largest_spin_moment_within_a_sphere_μB": 1.24}, "ground_state": {"method": "r²SCAN", "program": "dft", "energy_above_hull_meV_per_atom": 131, "magnetic_order": "antiferromagnetic"}, "notes_on_the_results": {"notes": ["In the calculated order, spins are parallel out to 2.55 Å, and opposed in 2/3 of the Co1–Co1 pairs at 2.62 Å and in none of the Co1–Co2 pairs at 2.84 Å. An element's sites are numbered as they come in the structure. The real crystal's pattern can be another.", "It isn't an altermagnet, since a translation takes one spin's atoms to the other's, which makes the two spins' bands the same at every k-point. None of the orders that were searched is one."]}}